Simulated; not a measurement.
{"formula": "ZrBr2", "space_group": "P-1", "property": "relaxed structure and formation energy", "method": {"name": "r²SCAN+rVV10", "program": "dft", "known_error": "On compounds with a large volume per atom in our tests, it missed measured formation enthalpies by 0.06 eV per atom and volumes by 1.7% on average. Its competing phases and elements may have used any of our builds. Put on one zero, their energies agreed within 0.13 meV per atom in nine of ten, but about one magnetic run in fifty ended in another state."}, "notes": ["A learned potential took the relaxation's first steps, and DFT finished it. No distortion of lower symmetry was looked for, except any that an order of spins or orbitals brings, so the crystal may be unstable against one.", "The hull is built from a list of measured and predicted phases of these elements, in the same method. Most of those were relaxed by a learned potential and then loosely by DFT, which in a few left the potential's cell as it was.", "In our tests the cohesive energies of 22 transition metals missed by 0.4 eV per atom on average, and a compound carries its elements' errors in proportion.", "A label such as Zr1 counts that element's sites, in the structure's order.", "r²SCAN+rVV10 can choose the wrong magnetic order, or give one to a crystal that really has none."], "caution": "Some of these results are doubtful; see the notes after them.", "values": {"formation_energy_eV_per_atom": -1.455, "energy_above_hull_meV_per_atom": 60, "cohesive_energy_eV_per_atom": 4.44, "band_gap_eV": 0.65, "gap_is_direct": false, "least_direct_gap_eV": 0.72, "density_g_per_cm3": 5.04, "volume_Å3_per_atom": 27.55, "magnetic_order": "antiferromagnetic", "kind_of_order_is_decided_in_this_method": false, "net_moment_μB_per_formula_unit": 0.0, "dimensions_of_bonding": 3, "is_polar": false, "nearest_neighbours_Å": {"Zr–Br": 2.63}, "neighbours": {"Zr1 and Zr2": "5 Br at 2.63 to 2.97 Å and 4 Zr at 3.10 to 3.37 Å", "Zr3": "5 Br (4 at 2.69 to 2.77 and 1 at 3.23 Å) and 4 Zr (2 at 3.10 and 2 at 3.11 Å)", "Br1 and Br3": "3 Zr at 2.70 to 2.97 Å", "Br2, Br5 and Br6": "2 Zr at 2.63 to 2.69 Å (71 to 77° apart)", "Br4": "3 Zr (1 at 2.69, 1 at 2.73 and 1 at 3.23 Å, the nearest two 70° apart)"}, "lowest_mixture_of_other_formulas": [{"formula": "ZrBr3", "space_group": "Pmmn", "share_of_atoms": 0.667, "formation_energy_eV_per_atom": -1.587}, {"formula": "ZrBr", "space_group": "R-3m", "share_of_atoms": 0.333, "formation_energy_eV_per_atom": -1.182, "structure_is_from": "the Materials Project"}], "energy_above_that_mixture_meV_per_atom": -4}, "measured": ["Measured on ZrBr2 (phase not stated): density 5 g/cm³.", "Measured on ZrBr2 (phase not stated): formation enthalpy -96.7 kcal/mol (298 K).", "Measured on ZrBr2 (phase not stated): formation enthalpy -404.6 kJ/mol."], "structure": {"cell": {"a": 8.362, "b": 8.45, "c": 8.517, "alpha": 107.44, "beta": 107.61, "gamma": 107.09}, "sites": [["Zr", "2i", 0.0339, 0.1042, 0.3046], ["Zr", "2i", 0.1024, 0.3068, 0.0351], ["Zr", "2i", 0.2636, 0.0297, 0.0882], ["Br", "2i", 0.0796, 0.2315, 0.6859], ["Br", "2i", 0.151, 0.4612, 0.3804], ["Br", "2i", 0.2362, 0.6924, 0.0816], ["Br", "2i", 0.3134, 0.9238, 0.7774], ["Br", "2i", 0.379, 0.1473, 0.4501], ["Br", "2i", 0.4558, 0.3762, 0.1496]], "relaxed_in": "r²SCAN+rVV10", "before_relaxation": {"source": "a calculated one from the Materials Project", "space_group": "R-3", "cell": {"a": 13.663, "c": 9.499}, "sites": [["Zr", "18f", 0.0417, 0.1491, 0.3592], ["Br", "18f", 0.0238, 0.586, 0.1639], ["Br", "18f", 0.0503, 0.1782, 0.8236]]}}, "notes_on_the_results": {"notes": ["As its structure relaxed, its spins took another pattern, or gathered on other atoms, than in any order that was first compared. In most such crystals with a gap, another of our runs found a state with parallel spins that lay nearly as low, or lower. So its lead over parallel spins may not measure their coupling, and the kind of order isn't decided.", "The crystal's relaxation began in space group R-3 with 18 atoms in the primitive cell, and didn't keep that symmetry.", "Through its 5 Br, each Zr shares an edge with 1 Zr, and corners with 6 Zr (Zr–Br–Zr 69 to 175°).", "The strongest bonds, judged by their lengths, form a three-dimensional network, which would be layers without the Zr–Br bonds of 3.23 Å or more.", "The formation energy is relative to ω-Zr (lower in r²SCAN+rVV10 than its usual form) and solid Br₂.", "The crystal lies 60 meV per atom above another structure of this formula, one from our own calculations in space group R3m. That structure has a formation energy of −1.515 eV per atom and 24.9 Å³ per atom, and is listed with 3 atoms in its primitive cell. On its own mesh of k-points, that structure's gap is 0.9 eV in r²SCAN+rVV10 (a full calculation, which looks between those k-points, may find it up to 1 eV narrower, or closed).", "Against the structure on which the magnetic orders were first compared, the lowest one's relaxation strains the crystal by up to 1.2% and shifts atoms by up to 0.23 Å.", "The band gap is indirect, from the zone-boundary point k = (0, 0, 0.5) to the zone-boundary point k = (0, 0.5, 0). The least direct gap lies at the zone-boundary point k = (0, 0.5, 0). Here k is in the reciprocal axes of the conventional cell.", "Where a spin is spread over several atoms, as here, the gap in r²SCAN+rVV10 was typically about half of HSE06's in our tests."]}, "run_times": {"relaxation_and_ground_state": ["r²SCAN+rVV10 single point, 14 runs: from 5 s (18 atoms, 3×3×3 k-mesh, spin-polarised, light settings) to 77 s (18 atoms, 96 k-points, spin-polarised) on 16 vCPUs (AMD EPYC), summing to 3.7 min.", "r²SCAN+rVV10 single point (18 atoms, 3×3×3 k-mesh, light settings): 7 s on 4 vCPUs (AMD EPYC).", "r²SCAN+rVV10 relaxation, 4 runs (18 atoms, spin-polarised): from 18 s (54 k-points, 6 steps) to 1.9 min (54 k-points, 10 steps) on 16 vCPUs (AMD EPYC), summing to 3.3 min.", "r²SCAN+rVV10 single point (18 atoms, 3×3×3 k-mesh, spin-polarised, light settings): 16 s on 16 vCPUs (AMD EPYC).", "r²SCAN+rVV10 single point with band energies, 3 runs (18 atoms, 96 k-points, spin-polarised): from 69 s (bands at 15 k-points) to 2.2 min (bands at 197 k-points) on 16 vCPUs (AMD EPYC), summing to 4.9 min.", "Together these used 3.2 vCPU-hours."]}}